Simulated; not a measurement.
{"material": "amorphous SiO₂/largely crystalline HfO₂ with an oxide layer of 75% Zr and 25% Sc", "family": "dipole layers between amorphous silica and largely crystalline hafnia", "design": {"dopant": "Zr", "codopant": "Sc", "share": 25}, "added_cations_1e14_per_cm2": {"Sc": 1.81, "Zr": 5.44}, "method": "Learned potentials made this structure. NEP89 quenched the two films, and PET-MAD relaxed them, and then, with every mass set to 25 u, melted the middle of the stack at 5000 K, held it at 3200 K for 4.5 ps, cooled it to 1400 K in 9 ps and then to 100 K, and relaxed it. r²SCAN at 500 eV (PAW, Γ point, dipole correction) then relaxed it for up to 12 steps, towards 0.12 eV/Å. Atoms tagged 0 stayed where the potentials put them, and those tagged 2 moved as one body. The undoped stacks' and crystalline oxides' values were calculated beforehand in the DFT code, with the same PAW files. A threshold shift is the vacuum step of a blank, which is the same stack with a layer of HfO₂, less this stack's.", "check_against_measurements": "This method missed its check: for six elements, differences between mean shifts were 0.32 V off, where 0.25 was allowed and predicting no change gives 0.44. That supports a large change's direction, and not its size. The other quantities are unchecked. Measured with Sc alone, in other stacks: −0.05 V for a whole film of its oxide, with fixed charge taken out (Adachi et al., ECS Transactions 11(4), 157, 2007). No measured shift was compared for Zr.", "limits": "There is no silicon channel, gate metal or fixed charge, and the layer was put at the interface by hand. The potentials have no explicit long-range electrostatics. PET-MAD's energies favour large dipoles more than r²SCAN's do, so it probably exaggerates differences between layers. The slab's free faces can set its gap. The melt's height is fixed by an assumed volume for each oxide, which the added thickness mostly repeats.", "note": "This is one small glass. Its step scatters from glass to glass by 0.6 to 1.2 V, depending on the layer, so only the mean of many is a prediction. A state's shares are as the DFT code divides it among the atoms, and another division would give other shares.", "zero_of_the_shifts": "The blank only adds HfO₂ to HfO₂, which should shift nothing, yet its vacuum step lies 0.26 ± 0.05 V from that of the stack with no layer, for an unknown cause. So the zero of these shifts is unsure by about that much, and those from the blank were mostly more negative than the measured ones. This layer's mean shift is negative from the blank and positive from the stack with no layer, so the calculation doesn't show which way it moves a threshold.", "threshold_shift_of_all_cells_V": {"mean": -0.095, "standard_error": 0.066, "cells": 127, "mean_from_the_stack_with_no_layer": 0.167}, "r2SCAN": {"vacuum_step_hafnia_less_silica_eV": -0.088, "slab_gap_eV": 3.747, "highest_filled_state_shares": {"O": 0.94, "Si": 0.0, "Hf": 0.05, "Zr": 0.01, "Sc": 0.0}, "lowest_empty_state_shares": {"O": 0.32, "Si": 0.01, "Hf": 0.04, "Zr": 0.53, "Sc": 0.09}, "threshold_shift_V": -0.967, "largest_force_left_eV_per_angstrom": 0.151, "dopants": {"Sc": {"effective_coordination_number": 5.3, "oxygen_bond_angstrom": 2.133, "share_of_its_oxygens_on_Si": 0.55, "share_of_its_oxygens_on_Hf": 0.36}, "Zr": {"effective_coordination_number": 4.86, "oxygen_bond_angstrom": 2.042, "share_of_its_oxygens_on_Si": 0.17, "share_of_its_oxygens_on_Hf": 0.75}}, "Si_O_Si_bridges": 44, "oxygens_on_one_Si": 8, "O_O_bonds": 0}, "structure_from_the_learned_potentials": {"cell_angstrom": [10.5, 10.5, 29.0], "elements": "O Si O O O Si Si Si Si O O Si O O Si O O Si O O O Si O O O O O Si Si Si O O O O O Si O Si O Si O O O Si Si O O O Si Si O O Si O Si O O O O O O Si O O Si O O O O O O Si Hf O O Hf O Hf O Hf O O Hf O Hf O O O O O Hf Hf Hf O O Hf O O O Hf O Hf O Hf O O O O Hf Hf Hf Hf O Hf O O O Hf O O O O O Hf O Hf O O O O Hf O O O O Hf O O O O O Hf O O O O Zr O O O Zr O Sc Sc O O O Zr Zr O O Zr O O Zr O O", "tags": "00010110100001111010110111100011010001011100000110011110100001100101011122221121112222111111222122112222111122111222211221212211111221112122221111111111111111111111111", "positions_angstrom": [[9.705, 2.914, 5.257], [5.353, 4.503, 6.668], [2.316, 9.972, 5.782], [6.049, 3.815, 10.586], [0.91, 6.389, 7.597], [9.047, 5.609, 14.358], [5.221, 0.198, 11.861], [0.956, 6.766, 5.998], [1.822, 7.24, 11.573], [6.154, 0.969, 7.863], [7.594, 1.298, 5.695], [10.492, 2.656, 8.407], [0.578, 3.699, 7.312], [7.553, 8.946, 9.77], [4.773, 2.802, 10.75], [1.624, 7.335, 9.965], [1.864, 10.303, 10.438], [9.18, 1.547, 6.033], [5.472, 1.846, 11.89], [6.654, 5.392, 6.288], [0.951, 4.022, 11.732], [2.209, 10.06, 11.998], [1.204, 1.643, 8.785], [8.945, 9.002, 11.993], [8.564, 6.476, 13.048], [4.988, 4.662, 15.74], [9.09, 6.784, 15.485], [7.882, 5.614, 7.294], [3.874, 9.891, 6.318], [2.011, 6.292, 8.783], [0.375, 7.209, 12.248], [6.392, 6.386, 9.888], [5.508, 2.968, 6.151], [2.698, 5.917, 11.887], [10.183, 0.298, 5.684], [0.75, 9.684, 6.247], [4.953, 0.424, 5.615], [7.684, 7.357, 9.532], [9.308, 1.839, 7.632], [2.322, 4.549, 11.112], [9.834, 10.397, 9.889], [3.496, 3.496, 11.388], [0.666, 5.363, 5.175], [6.073, 1.426, 6.297], [3.725, 6.947, 6.48], [9.153, 5.271, 6.449], [5.13, 4.514, 8.289], [2.188, 4.848, 9.51], [10.026, 3.374, 11.365], [10.303, 4.247, 5.99], [4.221, 5.457, 6.023], [9.95, 3.291, 9.751], [0.804, 0.105, 9.233], [8.932, 6.883, 10.458], [6.319, 4.845, 9.361], [3.804, 10.355, 7.882], [7.637, 0.692, 11.147], [2.442, 7.147, 5.544], [4.506, 8.368, 6.243], [0.769, 9.697, 7.88], [0.193, 8.203, 5.781], [9.303, 7.385, 11.967], [5.934, 9.976, 13.13], [7.91, 7.113, 7.944], [4.909, 0.551, 8.832], [2.613, 8.496, 12.164], [7.689, 4.542, 8.515], [4.368, 1.984, 9.433], [3.37, 6.848, 8.077], [5.149, 10.245, 10.275], [0.054, 4.926, 14.344], [8.499, 9.934, 10.686], [0.876, 6.559, 23.386], [0.868, 2.557, 21.818], [0.876, 5.082, 22.003], [4.374, 1.305, 23.399], [7.756, 9.314, 18.176], [2.724, 10.278, 17.931], [2.626, 5.408, 23.819], [0.705, 2.097, 19.49], [7.525, 1.052, 16.817], [9.718, 4.439, 16.876], [6.123, 3.968, 22.292], [6.126, 0.156, 23.825], [0.872, 1.302, 23.398], [7.872, 10.335, 22.004], [6.001, 6.616, 19.981], [2.573, 3.677, 20.212], [2.77, 6.519, 19.848], [2.656, 1.236, 19.543], [3.899, 6.252, 16.067], [4.292, 2.438, 19.632], [7.874, 6.558, 23.389], [4.37, 7.806, 21.811], [0.874, 10.337, 21.997], [0.92, 3.881, 15.823], [2.623, 2.598, 23.773], [7.869, 2.558, 21.813], [2.602, 2.921, 15.306], [9.428, 10.246, 17.443], [6.126, 7.848, 23.766], [7.873, 1.306, 23.397], [4.375, 10.333, 22.01], [2.624, 3.966, 22.297], [7.335, 3.649, 17.923], [2.189, 8.368, 17.898], [2.635, 9.1, 20.219], [7.862, 6.405, 18.367], [6.124, 9.22, 22.294], [9.623, 9.222, 22.283], [6.111, 10.498, 18.197], [2.227, 4.967, 18.72], [9.2, 1.28, 18.966], [4.374, 6.553, 23.394], [2.618, 7.851, 23.764], [9.616, 2.602, 23.775], [7.87, 7.808, 21.804], [1.02, 7.939, 19.507], [4.71, 6.663, 17.801], [9.625, 5.413, 23.817], [4.373, 5.082, 22.003], [4.209, 4.001, 18.245], [9.624, 7.853, 23.754], [4.293, 7.842, 19.644], [4.37, 2.554, 21.814], [2.622, 9.219, 22.289], [5.412, 1.51, 14.938], [9.668, 3.517, 20.155], [0.478, 6.062, 18.859], [7.962, 4.457, 14.743], [7.722, 7.951, 19.737], [9.625, 0.158, 23.814], [6.124, 5.406, 23.817], [9.622, 8.705, 20.193], [1.161, 0.017, 13.115], [7.894, 2.653, 19.661], [2.619, 0.156, 23.818], [6.134, 9.147, 20.144], [7.873, 5.085, 22.001], [0.876, 7.807, 21.8], [6.121, 2.599, 23.768], [9.622, 3.97, 22.298], [6.083, 3.866, 20.16], [10.128, 8.362, 17.733], [4.522, 9.356, 18.289], [4.5, 1.42, 17.716], [9.558, 6.43, 17.34], [10.249, 2.217, 15.477], [3.657, 0.186, 12.48], [8.637, 4.043, 11.783], [6.043, 5.187, 18.569], [5.762, 9.542, 15.935], [7.626, 2.414, 12.16], [8.334, 3.175, 16.152], [9.919, 1.937, 12.146], [0.76, 0.4, 18.076], [1.225, 3.26, 17.981], [4.356, 2.735, 16.074], [4.179, 9.673, 14.698], [9.178, 10.154, 15.327], [2.946, 10.49, 15.93], [10.088, 0.958, 13.968], [6.2, 1.364, 19.646], [3.832, 7.75, 14.814], [7.078, 0.216, 14.99], [2.164, 5.438, 16.626], [8.069, 1.656, 13.944]]}, "structure_after_r2SCAN": {"cell_angstrom": [10.5, 10.5, 29.0], "elements": "O Si O O O Si Si Si Si O O Si O O Si O O Si O O O Si O O O O O Si Si Si O O O O O Si O Si O Si O O O Si Si O O O Si Si O O Si O Si O O O O O O Si O O Si O O O O O O Si Hf O O Hf O Hf O Hf O O Hf O Hf O O O O O Hf Hf Hf O O Hf O O O Hf O Hf O Hf O O O O Hf Hf Hf Hf O Hf O O O Hf O O O O O Hf O Hf O O O O Hf O O O O Hf O O O O O Hf O O O O Zr O O O Zr O Sc Sc O O O Zr Zr O O Zr O O Zr O O", "tags": "00010110100001111010110111100011010001011100000110011110100001100101011122221121112222111111222122112222111122111222211221212211111221112122221111111111111111111111111", "positions_angstrom": [[9.705, 2.914, 5.257], [5.353, 4.503, 6.668], [2.316, 9.972, 5.782], [6.069, 3.796, 10.58], [0.91, 6.389, 7.597], [8.592, 5.241, 13.925], [5.095, 0.198, 11.797], [0.956, 6.766, 5.998], [1.774, 7.242, 11.597], [6.154, 0.969, 7.863], [7.594, 1.298, 5.695], [10.492, 2.656, 8.407], [0.578, 3.699, 7.312], [7.491, 8.976, 9.742], [4.778, 2.802, 10.743], [1.622, 7.317, 9.984], [1.846, 10.2, 10.306], [9.18, 1.547, 6.033], [5.409, 1.824, 11.89], [6.654, 5.392, 6.288], [0.98, 3.837, 11.7], [2.124, 10.063, 11.87], [1.204, 1.643, 8.785], [8.881, 9.083, 11.977], [8.404, 6.482, 12.833], [4.746, 4.42, 15.668], [8.189, 6.149, 15.217], [7.882, 5.614, 7.294], [3.874, 9.891, 6.318], [2.011, 6.292, 8.783], [0.325, 7.316, 12.273], [6.428, 6.382, 9.904], [5.508, 2.968, 6.151], [2.563, 5.882, 11.946], [10.183, 0.298, 5.684], [0.75, 9.684, 6.247], [4.953, 0.424, 5.615], [7.683, 7.393, 9.515], [9.308, 1.839, 7.632], [2.289, 4.518, 11.111], [9.772, 10.441, 9.861], [3.546, 3.57, 11.371], [0.666, 5.363, 5.175], [6.073, 1.426, 6.297], [3.725, 6.947, 6.48], [9.153, 5.271, 6.449], [5.13, 4.514, 8.289], [2.173, 4.852, 9.513], [9.987, 3.333, 11.36], [10.303, 4.247, 5.99], [4.221, 5.457, 6.023], [9.934, 3.268, 9.74], [0.744, 0.113, 9.203], [9.006, 7.013, 10.365], [6.33, 4.843, 9.368], [3.804, 10.355, 7.882], [7.533, 0.747, 11.11], [2.442, 7.147, 5.544], [4.506, 8.368, 6.243], [0.769, 9.697, 7.88], [0.193, 8.203, 5.781], [9.258, 7.45, 11.914], [5.663, 9.758, 12.97], [7.91, 7.113, 7.944], [4.909, 0.551, 8.832], [2.624, 8.51, 12.154], [7.689, 4.542, 8.515], [4.368, 1.988, 9.426], [3.37, 6.848, 8.077], [5.087, 10.211, 10.231], [-0.377, 4.662, 14.102], [8.401, 10.015, 10.644], [0.302, 6.211, 22.975], [0.294, 2.209, 21.407], [0.302, 4.734, 21.591], [3.8, 0.957, 22.987], [7.159, 8.824, 17.774], [2.173, 9.877, 17.57], [2.052, 5.061, 23.407], [0.166, 1.752, 19.138], [7.212, 0.624, 16.636], [9.138, 3.934, 16.445], [5.549, 3.62, 21.881], [5.552, -0.191, 23.414], [0.298, 0.954, 22.987], [7.298, 9.988, 21.593], [5.421, 6.249, 19.532], [2.015, 3.314, 19.813], [2.149, 6.165, 19.559], [2.106, 0.864, 19.174], [3.373, 5.822, 15.727], [3.742, 2.023, 19.269], [7.3, 6.21, 22.978], [3.796, 7.458, 21.4], [0.3, 9.989, 21.586], [0.483, 3.46, 15.526], [2.049, 2.251, 23.362], [7.295, 2.21, 21.402], [2.305, 2.714, 14.984], [8.904, 9.804, 17.221], [5.552, 7.5, 23.355], [7.299, 0.959, 22.986], [3.801, 9.985, 21.598], [2.05, 3.619, 21.886], [6.745, 3.193, 17.463], [1.595, 7.982, 17.502], [2.047, 8.75, 19.79], [7.351, 5.906, 18.064], [5.55, 8.872, 21.883], [9.049, 8.875, 21.872], [5.558, 10.056, 17.886], [1.736, 4.644, 18.353], [8.716, 0.83, 18.793], [3.8, 6.205, 22.982], [2.044, 7.503, 23.352], [9.042, 2.255, 23.363], [7.296, 7.46, 21.392], [0.433, 7.53, 19.112], [3.936, 6.186, 17.538], [9.051, 5.065, 23.405], [3.799, 4.734, 21.592], [3.664, 3.534, 17.858], [9.05, 7.506, 23.342], [3.699, 7.448, 19.28], [3.796, 2.206, 21.402], [2.048, 8.871, 21.878], [5.384, 1.492, 14.854], [9.093, 3.182, 19.73], [-0.054, 5.631, 18.463], [7.56, 3.929, 13.987], [7.145, 7.522, 19.34], [9.051, -0.189, 23.403], [5.55, 5.059, 23.406], [9.046, 8.371, 19.758], [0.963, -0.098, 12.884], [7.356, 2.255, 19.252], [2.045, -0.192, 23.406], [5.572, 8.777, 19.746], [7.299, 4.738, 21.59], [0.302, 7.46, 21.389], [5.547, 2.251, 23.356], [9.048, 3.622, 21.886], [5.551, 3.514, 19.734], [9.553, 7.869, 17.34], [3.961, 8.92, 17.897], [3.961, 0.983, 17.365], [8.99, 5.938, 16.974], [9.942, 1.753, 15.208], [3.503, 0.286, 12.339], [8.664, 4.161, 11.681], [5.492, 4.777, 18.12], [5.269, 9.314, 15.668], [7.547, 2.592, 12.281], [7.778, 2.712, 15.712], [9.707, 1.953, 12.174], [0.232, 0.031, 17.697], [0.709, 2.918, 17.604], [4.015, 2.467, 15.878], [3.762, 9.227, 14.37], [8.774, 9.718, 15.086], [2.484, 10.022, 15.537], [9.739, 0.509, 13.746], [5.646, 0.987, 19.289], [3.491, 7.324, 14.511], [6.729, -0.123, 14.783], [1.614, 5.092, 16.266], [7.794, 1.301, 13.806]]}, "run_times": ["melt and quench of 2 cells with the learned potential PET-MAD, 64 runs (167 atoms): 2,352 to 5,204 s each on 4 vCPUs (AMD EPYC, Intel Xeon).", "r²SCAN relaxation, 128 runs (167 atoms): 99 to 1,208 s each on 16 vCPUs (AMD EPYC, Intel Xeon).", "HSE06 single point, 4 runs (167 atoms): 460 to 646 s each on 16 vCPUs (AMD EPYC)."]}